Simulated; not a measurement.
{"formula": "YbFeO3", "space_group": "Pnma", "property": "a calculation that gave no result", "of": {"calculation": "the phonons' Boltzmann equation", "settings": {"functional": "r2SCAN+U", "temperature": 300, "grain": 100}}, "method": {"name": "the phonons' Boltzmann equation, for the crystal as relaxed in r²SCAN+U (U = 2.5 eV on Fe)", "program": "dft"}, "notes": ["The remaining notes are on the crystal's structure and ground state.", "A real form can lie above another if it is made at high pressure or temperature. DFT can also misrank two forms, as r²SCAN puts rutile above anatase, and hcp Co above bcc.", "r²SCAN binds trivalent Yb too weakly, by about 0.6 eV for each Yb atom beyond its usual error, and divalent YbCl₂ by 0.4, in our tests against measurement. It also puts Yb's filled 4f levels too high, which narrows the gap of a compound of divalent Yb or closes it.", "Beside the open 4f shell of trivalent Ce, Eu or Yb, the gap in r²SCAN+U usually opens at the 4f levels, and was 4 to 8 times too narrow in our tests on five oxides.", "r²SCAN+U can choose the wrong magnetic order, or give one to a crystal that really has none."], "caution": "The crystal's structure or ground state is in some doubt; see the notes after the results.", "structure": {"cell": {"a": 5.561, "b": 7.58, "c": 5.237}, "sites": [["Yb", "4c", 0.0703, 0.25, 0.4783], ["Fe", "4a", 0, 0, 0], ["O", "4c", 0.4537, 0.25, 0.6215], ["O", "8d", 0.1947, 0.5624, 0.691]], "relaxed_in": "r²SCAN+U (U = 2.5 eV on Fe)", "starting_structure": "a measured one from the Crystallography Open Database"}, "ground_state": {"method": "r²SCAN+U", "program": "dft", "energy_above_hull_meV_per_atom": 16, "magnetic_order": "antiferromagnetic", "kind_of_order_is_decided_in_this_method": false}, "notes_on_the_results": {"notes": ["The conductivity isn't settled, since in 2 of the first 2 pairs of displaced supercells the electrons settled with other magnetic moments than the crystal's at rest.", "The remaining notes are on the crystal's structure and ground state.", "The crystal lies 16 meV per atom above another structure of this formula, one built by analogy in space group P6_3cm.", "The magnetic order is undecided, since the lowest states are too close to rank with confidence.", "The gap depends on the order: in r²SCAN+U and on the same k-points, another state, with a net moment of 1.0 μB per formula unit, has a gap that is 0.07 eV narrower.", "In its magnetic order, a distortion shifts atoms by up to 0.03 Å, which is averaged out in the structure that is given."]}, "run_times": {"this_calculation": ["Drawing of randomly displaced supercells: 2 s on 4 vCPUs (AMD EPYC).", "r²SCAN+U single point, with its SCF unconverged, 5 runs (spin-polarised): from 10 min (60 atoms, 12 k-points) to 74 min (100 atoms, 2×2×2 k-mesh) on 16 vCPUs, summing to 3.6 h.", "r²SCAN+U single point, out of memory (100 atoms, 2×2×2 k-mesh, spin-polarised): 16 s on 16 vCPUs (Intel Xeon).", "r²SCAN+U single point, 3 runs (spin-polarised): from 99 min (60 atoms, 12 k-points) to 4.0 h (100 atoms, 2×2×2 k-mesh) on 32 vCPUs (Intel Xeon), summing to 7.7 h.", "Together these used 304 vCPU-hours."]}}